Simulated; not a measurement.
{"formula": "BaPtAg2", "space_group": "R3m", "property": "orbital make-up of the electronic states", "method": {"name": "r²SCAN, with Löwdin's projections of the states", "program": "our DFT code", "known_error": "In our tests on 61 crystals, our DFT code and VASP agreed within 0.05 eV on a centre and 1 point on a share nine times in ten, but another choice of orbitals often changes a share by 10 to 60% of itself, and typically moves a centre by 0.1 eV, or by 0.3 for an early metal's d and 0.7 for a metal's p."}, "notes": ["Our DFT code projects the states on free atoms' orbitals, made orthogonal by Löwdin's method, and our own script averages over energy, so counts and shares are approximate.", "A shell's centre is the mean energy of the middle 80% of its filled states, over all its element's atoms, and its marks are the means around their 10% and 90% points. Its count includes its share of the bonds, so a formally empty shell has one too.", "Energies are from the Fermi level, and states are counted down to −12 eV, or −17 for Ba 5p. A shell may have gaps between its marks, so its centre is a mean and needn't be a level. Weight in a distant band can pull a mark far out, and the centre too.", "Densities of states are of both spins, and are converged to about 5%, except beside narrow peaks and in dips. Those at the Fermi level are averaged over about 0.1 eV, so beside a steep edge they take in its tail.", "The empty d shell of Ba is projected on for the shares, and not for the counts.", "The d shell of Ba is wide enough to take in part of the neighbours' states, so its weight at the Fermi level can be too high.", "These states are calculated without spin–orbit coupling, which would split Ba 5p and Pt 5d."], "caution": "Some of these results are doubtful; see the notes after them.", "values": {"filled_shells": {"Ba 5p": {"electrons_per_atom": 6.0, "centre_eV": -13.87, "lower_mark_eV": -14.0, "upper_mark_eV": -13.8}, "Pt 5d": {"electrons_per_atom": 9.4, "centre_eV": -2.34, "lower_mark_eV": -4.5, "upper_mark_eV": -1.4}, "Ag 4d": {"electrons_per_atom": 9.9, "centre_eV": -4.73, "lower_mark_eV": -5.8, "upper_mark_eV": -3.3}}, "states_at_the_fermi_level_per_eV_per_atom": 0.4, "mean_states_per_eV_per_atom_in_ranges_from_the_fermi_level": {"−1.5 to 0 eV": 0.47, "−0.3 to 0 eV": 0.43, "0 to 0.3 eV": 0.38, "0 to 1.5 eV": 0.46}, "shares_at_the_fermi_level_percent": {"Ba 5d": 31, "Pt 5d": 17, "Ag 4d": 8, "the rest": 44}, "states_at_the_fermi_level_per_eV_per_atom_of_its_element": {"Ba 5d": 0.48, "Pt 5d": 0.27, "Ag 4d": 0.064}}, "structure": {"cell": {"a": 4.711, "c": 16.173}, "sites": [["Ba", "3a", 0, 0, 0], ["Pt", "3a", 0, 0, 0.1942], ["Ag", "3a", 0, 0, 0.5109], ["Ag", "3a", 0, 0, 0.8069]], "relaxed_in": "r²SCAN", "starting_structure": "a calculated one from the Alexandria database"}, "ground_state": {"method": "r²SCAN", "program": "our DFT code", "energy_above_hull_meV_per_atom": 102, "magnetic_order": "none"}, "notes_on_the_results": {"notes": ["Within 1.5 eV of the Fermi level the density of states, per eV and atom and averaged over about 0.1 eV, is highest (0.95) at −1.40 eV. Within 1.5 eV of the Fermi level it is lowest (0.31) at −0.85 eV.", "The rest of the states lies in shells that aren't named, such as most elements' outer s, or in no orbital, as between the atoms. At the Fermi level it is so large that the named shells are a poor description. Most metals' empty p shells aren't projected on, so their neighbours' counts and shares take in part of that weight."]}, "run_times": {"this_property": ["Our DFT code, r²SCAN single point with density of states, 2 runs (4 atoms, 9×9×9 k-mesh, 17×17×17 k-mesh for the density of states): 19 to 32 s each on 16 vCPUs (Intel Xeon).", "Of these, the runs added for the analysis of the shells (methods run: r²SCAN) used 5.1 vCPU-minutes.", "Of these, the runs added for the analysis of the Fermi level (methods run: r²SCAN) used 8.5 vCPU-minutes.", "A calculation may also rest on runs that weren't added for it."]}}